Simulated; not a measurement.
{"formula": "Ca2AlRhO5", "space_group": "Cmc2_1", "property": "second-order optical susceptibility", "method": {"name": "r²SCAN perturbation theory to third order, for the electrons at low frequency with the ions held", "program": "The DFT code, with our own scripts for the figures over directions", "known_error": "In our tests on 17 crystals with gaps over 1.5 eV in r²SCAN, a main entry was typically 15% from the one measured with infrared light and at worst 3 times it, in NaNO₂, and small entries were far rougher."}, "notes": ["The response has local fields but no excitons, and keeps r²SCAN's own gap, which is about 2.0 eV on its k-mesh, though a mesh can miss the band edges.", "d is half of χ⁽²⁾, in Voigt's notation with x, y and z along a, b and c. Symmetry, and Kleinman's at low frequency, gives the entries that aren't listed, and all change sign in the inverted crystal.", "A powder's d is Kurtz and Perry's root mean square over orientations, which ignores phase matching. The largest d is a size, without its sign.", "Miller's ratio is the powder's d over the cube of the mean linear susceptibility.", "The remaining notes are on the crystal's structure and ground state.", "In our tests on compounds of Rh, Ir, Pd, Pt or Au with oxygen or a halogen, the gap in r²SCAN was typically 30 to 50% narrower than HSE06's, which may itself be too wide."], "values": {"powder_d_pm_per_V": 2.55, "largest_d_with_pump_and_harmonic_polarised_alike_pm_per_V": 4.13, "light_polarised_for_that_d": "at θ = 54° from z and φ = 90° from x", "d_pm_per_V": {"d32": 3.52, "d31": -2.3, "d33": 0.29}, "refractive_indices_for_light_polarised": {"along a": 2.337, "along b": 2.151, "along c": 2.006}, "miller_ratio_pm_per_V": 0.05}, "structure": {"cell": {"a": 3.201, "b": 12.64, "c": 10.121}, "sites": [["Ca", "4a", 0, 0.0968, 0], ["Ca", "4a", 0, 0.1476, 0.3717], ["Al", "4a", 0, 0.47, 0.2252], ["Rh", "4a", 0, 0.2164, 0.6502], ["O", "4a", 0, 0.0559, 0.6457], ["O", "4a", 0, 0.2743, 0.0187], ["O", "4a", 0, 0.3163, 0.2735], ["O", "4a", 0, 0.3845, 0.6722], ["O", "4a", 0, 0.4938, 0.8929]], "relaxed_in": "r²SCAN", "starting_structure": "a calculated one from the Alexandria database"}, "ground_state": {"method": "r²SCAN", "program": "dft", "energy_above_hull_meV_per_atom": 33, "magnetic_order": "none"}, "run_times": {"this_property": ["r²SCAN DFPT Raman tensors and χ⁽²⁾ with their ground state (18 atoms, 147 k-points, further k-points of its own for the field's response): 76 s on 16 vCPUs (AMD EPYC)."]}}